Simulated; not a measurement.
{"formula": "CuI", "space_group": "F-43m", "property": "the elastic constants, and the bulk, shear and Young's moduli", "method": {"name": "small strains, starting from the crystal as relaxed in revTPSS", "program": "VASP 6.6.1", "run_in": "revTPSS", "as_run": ["VASP strained the relaxed crystal, in revTPSS."], "in_general": "The cell is strained slightly along each independent direction, its atoms are relaxed, and the elastic constants are read from the stresses, in the ground state's own method and magnetic order. The moduli are Hill's means for a dense polycrystal at 0 K. They say how a perfect crystal gives at first, and nothing of when it yields or breaks. Our DFT code, VASP or ABINIT gives the forces and stresses, and our own scripts fit the constants to them. Outside our DFT code they also relax the atoms, and they correct VASP's stress for its cutoff."}, "notes": ["VASP strained the relaxed crystal, in revTPSS."], "structure": {"cell": {"a": 5.996}, "sites": [["Cu", "4a", 0, 0, 0], ["I", "4c", 0.25, 0.25, 0.25]], "relaxed_in": "revTPSS", "starting_structure": "a measured one from the Crystallography Open Database"}, "values": {"bulk_modulus_in_GPa": 43, "shear_modulus_in_GPa": 15, "Young's_modulus_in_GPa": 39}, "notes_on_the_results": {"notes": ["Elastic constants in GPa (atoms relaxed under strains of about 1%): C₁₁ = 54.4, C₁₂ = 37.6, C₄₄ = 21.1.", "A polycrystal, by Hill's mean: bulk modulus 43.2 GPa, shear modulus 14.6 GPa, Young's modulus 39.3 GPa, Poisson's ratio 0.35."]}, "run_times": {"this_calculation": ["The learned potential PET-OMat, finite-difference Hessian to precondition DFT's relaxation, 2 runs (2 atoms): 14 s each on 4 vCPUs (AMD EPYC).", "VASP, revTPSS relaxation in a fixed cell for the elastic constants, 2 runs (2 atoms, 7×7×7 k-mesh, 3 steps): 90 to 92 s each on 4 vCPUs (AMD EPYC).", "Together these used 14 vCPU-minutes."]}}